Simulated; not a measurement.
{"formula": "Li3PaTi4O12", "space_group": "Im-3", "property": "relaxed structure and formation energy", "method": {"name": "r²SCAN", "program": "dft", "known_error": "On compounds of Pa to Cm in our tests, with or without rVV10, it missed over 50 measured formation enthalpies by 0.07 to 0.08 eV per atom and 147 volumes by 2.2% on average. Its competing phases and elements may have used any of our builds. Put on one zero, their energies agreed within 0.13 meV per atom in nine of ten, but about one magnetic run in fifty ended in another state."}, "notes": ["A learned potential took the relaxation's first steps, and DFT finished it. No distortion of lower symmetry was looked for, except any that an order of spins or orbitals brings, so the crystal may be unstable against one.", "The values with spin–orbit coupling rest on a further run, with no atom moved. All the others leave it out. With Pa to Cm we haven't tested the coupling's effect on the formation energy against measurement, and it can differ much between functionals and between programs.", "The hull is built from a list of measured and predicted phases of these elements, in the same method. Most of those were relaxed by a learned potential and then loosely by DFT, which in a few left the potential's cell as it was.", "In our tests the cohesive energies of 22 transition metals missed by 0.4 eV per atom on average, and a compound carries its elements' errors in proportion.", "In our tests the cohesive energies of Th to Cm missed by up to 1 eV per atom.", "Our list of phases has no other structure of this formula, so none was compared.", "Few compounds of Pa have been made, so a missing competing phase is likelier than usual.", "Protactinium has no stable isotope, so this crystal is radioactive.", "Where empty 5f levels set the gap, that in r²SCAN can be far narrower than a hybrid functional's, and we haven't tested it against measurement."], "structure": {"cell": {"a": 7.402}, "sites": [["Li", "6b", 0, 0.5, 0.5], ["Pa", "2a", 0, 0, 0], ["Ti", "8c", 0.25, 0.25, 0.25], ["O", "24g", 0, 0.1789, 0.2858]], "relaxed_in": "r²SCAN", "before_relaxation": {"source": "a calculated one from the Alexandria database", "space_group": "Im-3", "cell": {"a": 7.466}, "sites": [["Li", "6b", 0, 0.5, 0.5], ["Pa", "2a", 0, 0, 0], ["Ti", "8c", 0.25, 0.25, 0.25], ["O", "24g", 0, 0.1789, 0.2853]]}}, "values": {"formation_energy_eV_per_atom": -3.151, "energy_above_hull_meV_per_atom": 67, "cohesive_energy_eV_per_atom": 6.35, "band_gap_eV": 1.99, "gap_is_direct": true, "least_direct_gap_eV": 1.99, "density_g_per_cm3": 5.2, "volume_Å3_per_atom": 10.14, "magnetic_order": "none", "formation_energy_with_spin_orbit_eV_per_atom": -3.154, "band_gap_with_spin_orbit_eV": 1.97, "least_direct_gap_with_spin_orbit_eV": 1.97, "dimensions_of_bonding": 3, "is_polar": false, "nearest_neighbours_Å": {"Ti–O": 1.94, "Li–O": 2.07, "Pa–O": 2.5}, "neighbours": {"Li": "4 O at 2.07 Å [LiO₄ square, angles 80 to 100°]", "Pa": "12 O at 2.50 Å [PaO₁₂ icosahedron]", "Ti": "6 O at 1.94 Å [TiO₆ octahedron, angles 85 to 95°]", "O": "2 Ti at 1.94 Å, 1 Li at 2.07 Å and 1 Pa at 2.50 Å"}, "shortest_distances_of_other_pairs_Å": {"Li–Ti": 3.21, "Pa–Ti": 3.21, "Li–Li": 3.7, "Li–Pa": 3.7, "Ti–Ti": 3.7}, "lowest_mixture_of_other_formulas": [{"formula": "TiO2", "space_group": "I4_1/amd", "share_of_atoms": 0.4, "formation_energy_eV_per_atom": -3.326, "structure_is_from": "the Materials Project"}, {"formula": "Li2TiO3", "space_group": "C2/c", "share_of_atoms": 0.4, "formation_energy_eV_per_atom": -2.871, "structure_is_from": "the Materials Project"}, {"formula": "LiPa3O8", "space_group": "Pm-3m", "share_of_atoms": 0.2, "formation_energy_eV_per_atom": -3.697, "structure_is_from": "Alexandria"}], "energy_above_that_mixture_meV_per_atom": 67}, "notes_on_the_results": {"notes": ["Through its 4 O, Li shares edges with 2 Pa, and corners with 8 Ti. Through its 12 O, Pa shares faces with 8 Ti, and edges with 6 Li. Through its 6 O, Ti shares faces with 2 Pa, and corners with 6 Li and 6 Ti (Ti–O–Ti 145°).", "The formation energy is relative to bcc Li, tetragonal Pa, ω-Ti (lower in r²SCAN than its usual form) and O₂ molecules.", "The TiO₂ in the mixture lies 14 meV per atom below its usual form, which is in space group P4_2/mnm (COD 9001681).", "No moments survive from a start with parallel spins.", "The band gap is direct, at H."]}, "run_times": {"relaxation_and_ground_state": ["The learned potential PET-MAD, first guess at the structure, which DFT may not use (20 atoms): 12 s on 4 vCPUs (Intel Xeon).", "r²SCAN single point, 3 runs (20 atoms): from 9 s (3×3×3 k-mesh) to 21 s (4×4×4 k-mesh, spin-polarised) on 4 vCPUs (Intel Xeon), summing to 44 s.", "r²SCAN relaxation (20 atoms, 4×4×4 k-mesh, 6 steps): 16 s on 4 vCPUs (Intel Xeon).", "r²SCAN single point with band energies, 2 runs (20 atoms, 4×4×4 k-mesh): 10 s (bands at 2 k-points) and 18 s (bands at 23 k-points) on 4 vCPUs (Intel Xeon).", "r²SCAN+SOC single point with band energies (20 atoms, 3×3×3 k-mesh, bands at 7 k-points): 8 s on 16 vCPUs (Intel Xeon).", "Together these used 8.8 vCPU-minutes."]}}